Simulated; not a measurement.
{"kind": "a ferroelectric domain wall's energy and its barrier to moving", "material": "CuBr", "phase": "wurtzite (P6₃mc), whose non-polar parent has flat hexagonal layers. That phase is assumed, and needn't be the stable one, nor switch in practice", "condition": "a bulk crystal strained across its polar axis, by +3% in both directions, with c relaxed, as in a film", "wall": "180° wall on (21-30), an IDB* with a kink every 2½ cells, whose step moves those kinks", "method": "Plane-wave PAW DFT at 0 K, with no applied field and no zero-point energy, in our DFT code, whose builds are named with the runs below. The main method is r²SCAN+rVV10, on whose forces the structures were relaxed. The periodic cell has 108 sites and two walls, and is 36 Å long. Its first two vectors are the single domain's, and its third was free, under that domain's own stress, so that the energies are enthalpies. The two domains were joined at a plane and relaxed, from 3 starts. The learned potential PET-MAD then relaxed 15 shaken or shifted copies of one wall, and DFT tried 2 of the other forms that it found. The step is a climbing elastic band of 9 images, on which one wall moves by 1.33 Å to its next like place, everywhere at once. PET-MAD relaxed 4 starting paths, and DFT 1 of them, with steps that the potential proposed. All that was done again in r²SCAN and PBEsol, each from its own relaxed crystal. The values in LDA and HSE06 are single points on the main method's structures, stretched to each one's own lattice, which tend to agree better than separate relaxations would. Our DFT code's energies are on a 3×2×1 k-mesh through Γ, where the relaxations had it shifted, at a cutoff of 450 eV (360 in HSE06). Its search for lower electronic states was on for each of those points, which were closed shells, without spin. A real wall moves far more easily, by small nuclei and with the help of heat.", "numerical_checks": "In a few early wurtzites and PbTiO₃, VASP's wall energies and barriers on the same structures lay within 3% of these. In 19 walls a search three times as wide changed no energy by over 0.1%, and lowered no barrier by over 3.4 mJ/m² (7%). In short cells of 17 wurtzites and PbTiO₃ the RPA's wall energies lay 3 to 14% over r²SCAN's, and its barriers within 9%. In AgI, CuI and CuBr its energies were 25 to 290% higher, and its barriers up to 41%. In nine fluorites its energies lay within 3%, but for the Pbca wall's, which were about 10 mJ/m² (35 to 71%) lower, and its barriers were up to 54% higher. In longer cells GaN's values moved by under 1%, and the energy and barrier of PbTiO₃'s 90° wall by 1.5 and 11%.", "series": ["The 180° wall on (21-30), an IDB* with a kink every 2½ cells, whose step moves those kinks, in bulk CuBr that is strained across its polar axis, changing the biaxial strain"], "lab_check": "No measured barrier or binding energy was found, nor any directly measured wall energy, so those are unchecked. The main method met five of six marks on walls' structure and gap, which were set beforehand. At GaN's (10-10) wall one domain's Ga layers lie 7.5 pm along c from the other's N layers, against a measured 8 ± 1 (7% less), and the wall expands by 4.7 pm, against 0 ± 4, which is the miss (1.7% of the planes' spacing; Labat et al., doi:10.1021/acsnano.5b03857). That plane is lower than (11-20), as is seen. The gap there is unchanged within 0.4%, where luminescence suggests a fall of 0.55% (arXiv:1607.04036). That met its mark only barely, so small changes of a gap shouldn't be trusted. In GaN with 31% Sc, the steps between facing columns are 2% larger for the metals, and 15% smaller for N, than those imaged in a film that its authors modelled at that share (arXiv:2312.08645).", "wall_energy_mJ_per_m2": {"r²SCAN+rVV10": 18.0, "r²SCAN": 21.3, "PBEsol": 15.7, "LDA": 25.8, "HSE06": 73.3}, "barrier_to_one_step_mJ_per_m2": {"r²SCAN+rVV10": 28.7, "r²SCAN": 26.2, "PBEsol": 32.2, "LDA": 39.7, "HSE06": 14.9}, "frame": "The wall lies in the xy plane, with the domain A above it and B below, and a step moves it upwards, so that B grows. From the non-polar parent, A's cations are shifted against its anions towards +x, and B's towards −x, and at a 90° wall both towards +z as well. A row is a line of atoms along x.", "in_r²SCAN+rVV10": {"single_domain": {"lattice_Å": {"a": 4.07, "c": 6.362}, "tensile_stress_GPa": {"a": 2.1, "c": 0.0}, "change_of_polarisation_as_the_wall_passes_by_Berry_phases_µC_per_cm2": 53.6}, "expansion_across_the_wall_pm": -4, "offset_of_A's_cation_lattice_from_B's_along_x_and_y_pm": [167, -1], "rows_across_the_wall": {"columns": "element, height above the wall (Å), shift along x (Å) from the middle of its three anions in the basal plane and the two along c", "rows": ["Cu -8.4 -0.724", "Cu -7.5 -0.727", "Cu -7.1 -0.726", "Cu -6.2 -0.728", "Cu -5.8 -0.725", "Cu -4.9 -0.729", "Cu -4.4 -0.724", "Cu -3.6 -0.723", "Cu -3.1 -0.716", "Cu -2.2 -0.717", "Cu -1.8 -0.793", "Cu -0.9 -0.784", "Cu -0.4 -0.790", "Cu 0.4 0.790", "Cu 0.9 0.784", "Cu 1.8 0.793", "Cu 2.2 0.717", "Cu 3.1 0.716", "Cu 3.6 0.724", "Cu 4.4 0.724", "Cu 4.9 0.730", "Cu 5.8 0.725", "Cu 6.2 0.728", "Cu 7.1 0.725", "Cu 7.5 0.728", "Cu 8.4 0.725", "Cu 8.9 0.725"]}, "bonds_and_charges": {"about": "An ion's neighbours are the counter-ions within 1.27 times the mean of its three shortest bonds.", "in_a_domain": {"Cu": {"ions_by_number_of_neighbours": {"4": 2}, "shortest_mean_longest_bond_Å": [2.455, 2.458, 2.46], "least_and_most_Bader_charge": [0.53, 0.54]}, "Br": {"least_and_most_Bader_charge": [-0.53, -0.53]}}, "within_2.9_Å_of_the_wall": {"Cu": {"ions_by_number_of_neighbours": {"4": 8}, "shortest_mean_longest_bond_Å": [2.446, 2.472, 2.501], "least_and_most_Bader_charge": [0.52, 0.54]}, "Br": {"least_and_most_Bader_charge": [-0.54, -0.52]}}, "the_same_at_the_top_of_the_step": {"Cu": {"ions_by_number_of_neighbours": {"3": 1, "4": 8}, "shortest_mean_longest_bond_Å": [2.391, 2.464, 2.521], "least_and_most_Bader_charge": [0.52, 0.54]}, "Br": {"least_and_most_Bader_charge": [-0.55, -0.51]}}}, "step": {"wall's_area_in_the_cell_Å2": 68.5, "images'_energies_meV": [0, 23, 92, 124, 67, -2, 68, 124, 91, 23, 0], "share_of_the_step's_dipole_by_formal_charges": [0.0, 0.03, 0.13, 0.24, 0.41, 0.5, 0.59, 0.76, 0.87, 0.97, 1.0], "furthest_move": "Cu, by 1.70 Å", "order": "The cell's 2 moving rows go one after another."}}, "in_r²SCAN": {"lattice_Å": {"a": 4.102, "c": 6.404}, "tensile_stress_GPa": {"a": 2.1, "c": 0.0}, "change_of_polarisation_as_the_wall_passes_by_Berry_phases_µC_per_cm2": 52.9}, "in_PBEsol": {"lattice_Å": {"a": 4.054, "c": 6.316}, "tensile_stress_GPa": {"a": 2.3, "c": 0.0}, "change_of_polarisation_as_the_wall_passes_by_Berry_phases_µC_per_cm2": 54.2}, "band_edges": {"about": "On the k-mesh, with the potentials lined up in the middles of the domains.", "r²SCAN+rVV10": {"gap_of_a_single_domain_eV": 0.869, "gap_of_the_cell_with_walls_eV": 0.884, "shifts_of_its_valence_and_conduction_edges_eV": [-0.04, -0.03]}, "HSE06": {"gap_of_a_single_domain_eV": 2.169, "gap_of_the_cell_with_walls_eV": 2.162, "shifts_of_its_valence_and_conduction_edges_eV": [-0.04, -0.05]}}, "structure_in_r²SCAN+rVV10": {"about": "The atoms within 5.5 Å of the plane where the domains were joined, in Å.", "cell": [[6.362, 0.0, 0.0], [0.0, 10.767, 0.0], [0.0, 3.82, 35.881]], "atoms": ["Cu -0.779 6.915 -4.870", "Br 3.129 6.932 -4.861", "Cu 2.406 9.240 -4.386", "Br -0.049 9.224 -4.435", "Cu -0.777 3.117 -3.573", "Br 3.131 3.066 -3.515", "Cu 2.414 5.367 -3.103", "Br -0.044 5.393 -3.084", "Cu -0.776 9.966 -2.210", "Br 3.129 10.017 -2.172", "Cu 2.376 1.563 -1.671", "Br -0.074 1.520 -1.827", "Cu -0.796 6.045 -0.802", "Br 3.114 6.219 -0.901", "Cu 2.378 8.538 -0.323", "Br -0.068 8.407 -0.463", "Cu 0.921 2.229 0.322", "Br 3.367 2.360 0.463", "Cu 4.096 4.722 0.799", "Br 0.186 4.549 0.898", "Cu 0.924 9.204 1.671", "Br 3.373 9.247 1.825", "Cu 4.075 0.801 2.210", "Br 0.170 0.750 2.171", "Cu 0.886 5.402 3.099", "Br 3.344 5.375 3.081", "Cu 4.077 7.650 3.571", "Br 0.169 7.701 3.517", "Cu 0.893 1.528 4.385", "Br 3.349 1.542 4.436", "Cu 4.079 3.851 4.865", "Br 0.171 3.836 4.858"]}, "run_times": ["r²SCAN+rVV10 relaxation of the unit cell in our DFT code, with starts or steps proposed by the learned potential PET-MAD, and its Berry phases, 2 runs (4 atoms): 40 to 62 s each on 8 vCPUs (AMD EPYC, Intel Xeon).", "r²SCAN+rVV10 relaxations and elastic bands of a clean wall in our DFT code, with starts or steps proposed by the learned potential PET-MAD (108 atoms): 4,541 s on 16 vCPUs (Intel Xeon).", "r²SCAN+rVV10 single points in our DFT code, with a search for lower electronic states (108 atoms): 357 s on 16 vCPUs (AMD EPYC 9R45).", "LDA relaxation of the unit cell in our DFT code, with starts or steps proposed by the learned potential PET-MAD, and its Berry phases, 2 runs (4 atoms): 61 to 103 s each on 8 vCPUs (AMD EPYC, Intel Xeon).", "LDA single points in our DFT code, with a search for lower electronic states (108 atoms): 120 s on 16 vCPUs (AMD EPYC 9R45).", "HSE06 relaxation of the unit cell in our DFT code, with starts or steps proposed by the learned potential PET-MAD, 2 runs (4 atoms): 50 to 84 s each on 8 vCPUs (AMD EPYC, Intel Xeon).", "HSE06 single points in our DFT code, with a search for lower electronic states (108 atoms): 51 s on one H100.", "r²SCAN relaxation of the unit cell in our DFT code, with starts or steps proposed by the learned potential PET-MAD, and its Berry phases, 2 runs (4 atoms): 36 to 80 s each on 8 vCPUs (AMD EPYC, Intel Xeon).", "r²SCAN relaxations and elastic bands of a clean wall in our DFT code, with starts or steps proposed by the learned potential PET-MAD (108 atoms): 4,277 s on 16 vCPUs (Intel Xeon).", "r²SCAN single points in our DFT code, with a search for lower electronic states (108 atoms): 380 s on 16 vCPUs (AMD EPYC).", "PBEsol relaxation of the unit cell in our DFT code, with starts or steps proposed by the learned potential PET-MAD, and its Berry phases, 2 runs (4 atoms): 38 to 64 s each on 8 vCPUs (AMD EPYC, Intel Xeon).", "PBEsol relaxations and elastic bands of a clean wall in our DFT code, with starts or steps proposed by the learned potential PET-MAD (108 atoms): 2,263 s on 16 vCPUs (AMD EPYC).", "PBEsol single points in our DFT code, with a search for lower electronic states (108 atoms): 78 s on 16 vCPUs (AMD EPYC 9R45)."]}